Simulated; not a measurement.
{"formula": "Zn4Se3S", "space_group": "R3m", "property": "point defect", "of": {"defect": "Se on Zn's site", "site": ["Zn", "3a", 0, 0, 0]}, "method": {"name": "r²SCAN supercell at one k-point, searched from several starting structures in PBEsol, corrected for its size, and set against HSE06's band edges", "program": "VASP 6.6.1, with our DFT code for the band edges and the permittivity, and pydefect 0.10.1 for the correction", "known_error": "This sort of defect wasn't checked systematically, but donors' levels deeper than 0.1 eV were 0.4 eV from measured ones on average, and anion vacancies' 0.6 eV; formation energies were 0.5 eV off for Schottky and Frenkel pairs, nearly all in halides, and a like calculation of neutral oxygen vacancies was 0.8 eV off."}, "notes": ["The remaining notes are on the crystal's structure and ground state.", "The gap in r²SCAN is typically 20 to 30% too narrow, by our tests."], "caution": "Some of these results are doubtful; see the notes after them.", "values": {"host_band_gap_eV": 2.47, "stable_charges": [2, 1, 0, -2], "further_charges_may_be_stable": true, "transition_levels": [{"charges": "+2/+1", "above_valence_band_eV": 0.17, "below_conduction_band_eV": 2.31}, {"charges": "+1/0", "above_valence_band_eV": 0.55, "below_conduction_band_eV": 1.92}, {"charges": "0/-2", "above_valence_band_eV": 1.69, "below_conduction_band_eV": 0.78}], "formation_energy_with_fermi_level_at_valence_band_top_eV": {"+2": 1.23, "+1": 1.4, "0": 1.95, "-1": 3.68, "-2": 5.33}, "formation_energy_with_fermi_level_in_mid_gap_eV": 1.95, "growth_for_these_energies": {"favours_the_defect": "most", "chemical_potentials_from_elements_at_0_K_eV": {"Se": 0.0, "Zn": -1.7}, "in_equilibrium_with": ["the phases into which the crystal would decompose, in its place", "elemental Se", "solid ZnSe from the Materials Project"]}, "opposite_growth": {"chemical_potentials_from_elements_at_0_K_eV": {"Se": -1.7, "Zn": 0.0}, "in_equilibrium_with": ["the phases into which the crystal would decompose, in its place", "elemental Zn", "solid ZnSe from the Materials Project"], "adds_to_formation_energy_eV": 3.4}, "unpaired_electrons": {"+2": 0, "+1": 1, "0": 0, "-2": 0}, "capture_of_a_carrier": {"charge_before": -2, "captures": "hole", "zero_phonon_line_eV": 1.64, "relaxation_energy_eV": 0.69, "mean_phonon_energy_meV": 14, "huang_rhys_factor": 49.5, "classical_barrier_to_nonradiative_capture_eV": 0.33, "emission_peak_if_radiative_eV": 0.95, "emission_width_at_300_K_eV": 0.45}}, "structure": {"cell": {"a": 3.957, "c": 38.791}, "sites": [["Zn", "3a", 0, 0, 0], ["Zn", "3a", 0, 0, 0.2482], ["Zn", "3a", 0, 0, 0.4966], ["Zn", "3a", 0, 0, 0.7448], ["Se", "3a", 0, 0, 0.3114], ["Se", "3a", 0, 0, 0.5598], ["Se", "3a", 0, 0, 0.8081], ["S", "3a", 0, 0, 0.0602]], "relaxed_in": "r²SCAN", "starting_structure": "a calculated one from the Alexandria database"}, "ground_state": {"method": "r²SCAN", "program": "our DFT code", "energy_above_hull_meV_per_atom": 9, "magnetic_order": "none"}, "notes_on_the_results": {"notes": ["Charges from +4 to −2 were calculated, in a supercell of 56 atoms whose images lie 10.5 Å apart. There, at one mean-value k-point, away from Γ, VASP relaxed 25 defect structures with PBEsol, and then, with r²SCAN, the best at each charge that the defect held. A relaxation stops, often at its first step in the second functional, once it is predicted to gain under 4 meV more in the first or 8 meV in the second, and that gain is counted. One that runs out of steps may have up to 50 meV left. The size correction (after Kumagai and Oba) uses a static permittivity of 9.2 to 9.3 by axis. Of three sites it is on the one that is lowest at a charge of +4, by 0.30 and 0.47 eV in PBEsol. Its other charges were started only there, and on another site its levels may differ. Of the four sites that Zn has, only three were calculated.", "Aligned by the mean electrostatic potential, HSE06's valence-band top lies 0.35 eV below r²SCAN's, and its conduction-band bottom 0.22 eV above r²SCAN's, whose gap is 1.91 eV with the supercell's settings. Unless it is said below, a deep level stays put while those edges move, so its depth changes by that edge's shift.", "The level (0/−2) takes more than one electron at once, but there the charge −1 lies 0.04 eV higher, so near that a negative U isn't shown.", "At a charge of +2, it has 1 S at 2.45 Å and 3 Se at 2.56 to 2.62 Å, where Zn had 1 S at 2.33 Å and 3 Se at 2.44 Å. At a charge of +1, with one unpaired electron and 78% of the atoms' spin on two Se, it has 1 S at 2.45 Å and 3 Se at 2.53 to 3.00 Å, where Zn had 1 S at 2.33 Å and 3 Se at 2.44 Å, and lies 0.5 Å off the site. At a charge of 0, it has 3 Se at 2.53 to 2.56 Å, where Zn had 1 S at 2.33 Å and 3 Se at 2.44 Å (of which 1 S is now 3.30 Å away), and lies 0.9 Å off the site. At a charge of −2, it has 1 S at 2.28 Å and 2 Zn at 2.47 to 2.50 Å, where Zn had 1 S at 2.33 Å and 3 Se at 2.44 Å (of which 3 Se are now 2.94 to 3.51 Å away), and lies 1.7 Å off the site, and one S atom has moved 1.2 Å away from the defect's site.", "These energies put the crystal 9 meV per atom above its competing phases of other formulas, which is within the functional's error, so it is taken as level with them, which narrows the chemical potentials' range or fixes them.", "At a charge of −2 the defect can capture a hole from the valence-band top, which frees 1.64 eV. The atoms then move, by 8.8 amu^½ Å in mass-weighted distance, and give 0.69 eV to phonons, so the emission peaks at 0.95 eV. Of that relaxation, 0.10 eV is the correction for the cell's size, mostly for the ions' polarisation beyond it. The motion and its forces are only those within the cell. By the forces that set off that motion, the phonons' mean energy is 14 meV, and so the Huang–Rhys factor is 49. That makes the band 0.23 eV wide at half its height in the cold, and 0.45 eV at 300 K. The two states' parabolas cross 0.33 eV up, which is the classical barrier to capture without light. Any error in HSE06's gap passes into these energies. This capture is at the level (−1/−2), 1.64 eV above the valence-band top and 0.83 eV below the conduction-band bottom. That isn't among the levels above, since the state at a charge of −1 misses being stable by 0.04 eV where it comes nearest. In that state, with one unpaired electron and 73% of the atoms' spin on two Se, it has 1 S at 2.32 Å, 1 Zn at 2.54 Å and 2 Se at 2.74 to 2.97 Å, where Zn had 1 S at 2.33 Å and 3 Se at 2.44 Å (of which 1 Se is now 3.38 Å away), and lies 1.2 Å off the site, and one S atom has moved 0.8 Å away from the defect's site. Stiff modes rule the phonons' mean energy, so the Huang–Rhys factor is a lower bound. In our tests in GaN, this method's emission peaks were 0.15 to 0.9 eV too low.", "That near the valence-band top, and at so high a charge, (+2/+1) may not lie in the gap at all, given the error of the correction for the cell's size.", "A separate search, for the crystal's doping limits, found this defect lower, with a formation energy at the valence-band top of 1.05 eV at a charge of +2, though perhaps on another site. So a stable charge or a level may be missing or wrong here.", "The level (+2/+1) lies inside r²SCAN's own valence band, and would leave the gap if it moved with that edge to HSE06's. Only the nearest neighbours are listed, so longer bonds may be left out. HSE06 often makes so wide a gap too narrow, by a few tenths of an eV or, in the widest, by over 2 eV, so levels may lie further from one edge or both than is given, and one just inside the true gap may be missed. The edges' error also passes into the formation energies of charged states, and of those with a shallow or localised carrier."]}, "run_times": {"this_property": ["Our DFT code, r²SCAN single point (8 atoms, 64 k-points): 6 s on 4 vCPUs (Intel Xeon Platinum 8488C).", "Our DFT code, HSE06 single point (8 atoms, 64 k-points): 29 s on 16 vCPUs (AMD EPYC).", "Our DFT code, r²SCAN single point with band energies (8 atoms, 121 k-points, bands at 4 k-points): 11 s on 4 vCPUs (Intel Xeon Platinum 8488C).", "Our DFT code, r²SCAN DFPT Γ-point phonons, permittivity and Born charges with their ground state (8 atoms, 100 k-points, further k-points of its own for the field's response): 3.2 min on 4 vCPUs (AMD EPYC 7R32).", "pydefect, finite-size charge corrections, 26 runs: 2 to 3 s each on 4 vCPUs (AMD EPYC), summing to 60 s.", "Its runs, timed or not, include those on the perfect crystal, and any on an element, but not those behind its hull of competing phases."]}}